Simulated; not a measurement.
{"material": "amorphous Hf₈₀Zr₂₀ oxide", "family": "amorphous high-κ oxides", "design": {"base": "Hf", "second": "Zr", "second_percent": 20, "third": null, "third_percent": 0, "fourth": null, "fourth_percent": 0, "nitrogen": 0}, "nominal_atomic_percent": {"Hf": 26.67, "O": 66.67, "Zr": 6.67}, "method": "One cell of this glass, which learned potentials quenched from the melt and DFT then relaxed. One cell's values scatter about the glass's. Springs kept the hot anions from pairing. So fast a quench leaves more disorder than a real glass has, and the composition may really crystallise or unmix. VASP then calculated the cells in r²SCAN+rVV10 at one k-point, without spin. A cell counts as relaxed if no force is over 0.15 eV/Å. A learned potential proposes how the ions follow a strain or a field, and directions in which it slides are pinned. That can leave one cell's modulus a fifth too high. The moduli are Voigt's averages, an upper bound. Neighbours are counted within 1.32 times the cation's usual distance to its three nearest anions, and their means are over the cations. The mean bond length averages each kind of bond's median. The formation energy is from the elements' crystals and molecules, whose runs had their own cutoff and k-meshes, with no correction. The electrons' responses are plain r²SCAN's. The spectrum is of independent electrons on a finer mesh, with the empty bands raised by HSE06's shift. Tauc's line is fitted where α is 30,000 to 200,000 per cm, and no gap is given where it ends well below the cells' lowest transitions. The index is at 633 nm, from ε∞ in a finite field, with that spectrum's dispersion.", "check_against_measurements": {"summary": "Against measurements on dense films and bulk glasses of oxides and oxynitrides, this method's mean error, and its root-mean-square error in a change, were: density 1% low and 5% (45 cases); Young's modulus 18% low and 21% (29 cases); index 1% high and 3% (34 cases); dielectric constant κ 3% low and 37% (76 cases); Tauc gap 13% low and 23% (31 cases, and 1 with no value). Over amorphous materials of all sorts, they were 1% high and 2% for 50 bond lengths, and 1% high and 13% for 53 coordination numbers. No formation energy or thermal conductivity was compared.", "properties": {"density": {"bar": "met", "least_change_taken_as_resolved": "12%"}, "Young's modulus": {"bar": "missed, with an error in a change of 21% (23% among films), against a bar of 11% and 64% for predicting no change", "least_change_taken_as_resolved": "26%"}, "refractive index": {"bar": "missed, with an error in a change of 4.1% among films, against a bar of 3.5% and 19% for predicting no change", "least_change_taken_as_resolved": "7%"}, "dielectric constant κ": {"bar": "missed, with an error in a change of 37% (45% among films), against a bar of 15% and 90% for predicting no change", "least_change_taken_as_resolved": "57%"}, "Tauc gap": {"bar": "missed, with an error in a change of 23%, against a bar of 9% and 39% for predicting no change", "least_change_taken_as_resolved": "26%"}, "mean bond length": {"bar": "missed, with an error in a change of 2.7% among films, against a bar of 2% and 22% for predicting no change", "least_change_taken_as_resolved": "4%"}, "mean coordination number": {"bar": "missed, with an error in a change of 13% (15% among films), against a bar of 10% and 69% for predicting no change", "least_change_taken_as_resolved": "17%"}}}, "atoms_in_the_cell": {"Hf": 27, "O": 68, "Zr": 7}, "density_g_per_cm3": 8.216, "youngs_modulus_gpa": 136.273, "mean_coordination": 6.324, "mean_bond_length_angstrom": 2.113, "formation_energy_ev_per_atom": -3.686, "bulk_modulus_gpa": 118.385, "shear_modulus_gpa": 52.086, "failures": [], "structure_from_the_learned_potential": {"cubic_cell_side_angstrom": 11.001, "positions_angstrom": {"Hf": [[9.2, 7.007, 9.213], [6.666, 9.01, 1.734], [5.735, 10.909, 7.133], [7.122, 0.924, 2.893], [7.789, 6.424, 3.179], [5.984, 8.234, 9.034], [5.742, 3.862, 2.906], [0.203, 5.714, 0.457], [8.211, 0.2, 10.303], [10.314, 1.187, 4.244], [2.293, 6.879, 9.069], [9.532, 3.637, 2.595], [6.231, 7.924, 5.964], [0.234, 9.276, 2.006], [3.153, 3.693, 7.405], [0.161, 1.777, 0.534], [5.708, 2.437, 9.011], [7.848, 2.489, 5.851], [10.267, 4.516, 6.416], [3.276, 8.694, 3.804], [3.592, 0.61, 1.902], [7.099, 5.296, 0.199], [3.371, 5.448, 1.396], [8.742, 9.387, 4.319], [2.732, 0.83, 5.608], [8.775, 9.645, 7.577], [3.679, 8.807, 0.409]], "O": [[10.118, 10.553, 3.111], [2.34, 1.751, 0.805], [2.423, 1.685, 7.516], [9.15, 5.413, 7.996], [2.665, 1.282, 3.595], [3.752, 2.994, 9.377], [0.779, 3.715, 7.402], [9.134, 5.914, 0.024], [6.912, 10.055, 3.522], [5.24, 4.698, 0.96], [10.618, 3.816, 0.891], [4.639, 9.709, 2.19], [2.145, 9.744, 2.291], [3.743, 4.085, 2.936], [9.608, 5.587, 3.228], [8.41, 0.722, 4.775], [5.752, 8.978, 10.91], [0.316, 2.3, 2.805], [0.605, 1.175, 5.733], [2.999, 3.044, 5.455], [10.804, 8.339, 3.977], [9.43, 1.657, 10.693], [9.219, 9.009, 10.027], [1.518, 5.085, 2.333], [1.755, 8.333, 7.827], [7.837, 4.459, 6.1], [5.097, 9.009, 7.369], [6.868, 4.074, 9.566], [9.544, 3.139, 4.622], [6.849, 1.635, 7.379], [2.267, 9.826, 5.229], [7.665, 4.345, 1.99], [1.807, 8.553, 10.631], [4.998, 8.144, 4.501], [5.328, 1.641, 2.143], [2.773, 5.56, 7.758], [10.333, 8.37, 7.897], [5.271, 3.815, 7.413], [2.139, 7.267, 4.553], [7.602, 10.686, 1.166], [6.173, 5.475, 3.893], [9.513, 2.568, 7.083], [0.216, 6.681, 9.653], [2.197, 5.532, 10.799], [10.848, 6.522, 5.882], [7.936, 7.515, 4.894], [0.103, 10.602, 0.441], [7.075, 10.151, 8.758], [4.613, 0.675, 8.592], [7.777, 7.849, 7.781], [8.807, 1.821, 2.391], [0.912, 2.219, 9.735], [0.71, 4.475, 4.722], [6.658, 2.564, 4.152], [3.582, 10.761, 10.976], [3.52, 7.331, 1.91], [5.651, 6.554, 7.293], [0.26, 7.269, 1.692], [4.104, 7.536, 9.778], [6.722, 6.918, 1.489], [1.357, 10.915, 8.774], [8.491, 8.323, 2.531], [10.031, 9.811, 5.901], [9.757, 0.129, 8.543], [4.649, 0.412, 5.593], [6.705, 1.432, 10.333], [7.049, 6.601, 9.662], [7.312, 9.77, 6.08]], "Zr": [[0.206, 1.695, 7.851], [0.33, 9.432, 9.52], [0.499, 6.361, 3.792], [2.004, 3.351, 3.701], [6.919, 5.138, 7.764], [0.63, 8.405, 6.111], [2.8, 1.167, 9.654]]}}, "structure_relaxed_by_dft": {"cubic_cell_side_angstrom": 10.978, "positions_angstrom": {"Hf": [[9.181, 6.999, 9.201], [6.64, 8.995, 1.737], [5.72, 10.875, 7.118], [7.11, 0.924, 2.889], [7.769, 6.413, 3.175], [5.959, 8.208, 9.019], [5.732, 3.857, 2.892], [0.208, 5.692, 0.453], [8.197, 0.194, 10.281], [10.283, 1.179, 4.241], [2.281, 6.86, 9.054], [9.531, 3.639, 2.608], [6.217, 7.89, 5.954], [0.216, 9.249, 2.003], [3.163, 3.692, 7.384], [0.155, 1.773, 0.541], [5.704, 2.429, 8.99], [7.815, 2.486, 5.838], [10.235, 4.507, 6.388], [3.275, 8.674, 3.792], [3.589, 0.621, 1.897], [7.101, 5.277, 0.202], [3.367, 5.431, 1.383], [8.714, 9.372, 4.316], [2.719, 0.831, 5.601], [8.75, 9.627, 7.554], [3.662, 8.793, 0.412]], "O": [[10.078, 10.533, 3.097], [2.331, 1.769, 0.819], [2.43, 1.694, 7.5], [9.149, 5.403, 7.98], [2.661, 1.267, 3.592], [3.751, 2.998, 9.358], [0.779, 3.712, 7.375], [9.122, 5.89, 0.028], [6.891, 10.036, 3.518], [5.235, 4.695, 0.946], [10.6, 3.8, 0.892], [4.624, 9.707, 2.187], [2.132, 9.717, 2.288], [3.736, 4.089, 2.924], [9.586, 5.584, 3.233], [8.377, 0.721, 4.769], [5.739, 8.958, 10.895], [0.317, 2.279, 2.805], [0.603, 1.161, 5.733], [2.988, 3.04, 5.438], [10.797, 8.334, 3.969], [9.401, 1.663, 10.669], [9.184, 8.984, 10.011], [1.511, 5.075, 2.306], [1.744, 8.323, 7.823], [7.84, 4.461, 6.08], [5.083, 8.978, 7.351], [6.871, 4.054, 9.546], [9.519, 3.12, 4.627], [6.843, 1.613, 7.371], [2.257, 9.8, 5.222], [7.654, 4.341, 2.001], [1.798, 8.528, 10.614], [5.012, 8.137, 4.463], [5.318, 1.656, 2.138], [2.778, 5.558, 7.727], [10.3, 8.346, 7.87], [5.275, 3.794, 7.378], [2.153, 7.238, 4.54], [7.588, 10.664, 1.171], [6.152, 5.469, 3.895], [9.483, 2.556, 7.072], [0.217, 6.684, 9.636], [2.195, 5.512, 10.76], [10.827, 6.506, 5.858], [7.93, 7.5, 4.889], [0.105, 10.581, 0.436], [7.053, 10.118, 8.744], [4.6, 0.674, 8.57], [7.747, 7.83, 7.757], [8.795, 1.827, 2.4], [0.909, 2.215, 9.719], [0.686, 4.45, 4.687], [6.637, 2.566, 4.149], [3.562, 10.745, 10.956], [3.518, 7.315, 1.908], [5.635, 6.524, 7.284], [0.258, 7.25, 1.688], [4.087, 7.524, 9.758], [6.714, 6.903, 1.476], [1.362, 10.891, 8.735], [8.477, 8.307, 2.525], [10.007, 9.803, 5.885], [9.735, 0.119, 8.534], [4.638, 0.406, 5.575], [6.681, 1.417, 10.323], [7.035, 6.581, 9.644], [7.284, 9.749, 6.06]], "Zr": [[0.202, 1.705, 7.834], [0.334, 9.416, 9.489], [0.506, 6.35, 3.778], [2.006, 3.338, 3.681], [6.931, 5.131, 7.761], [0.635, 8.394, 6.094], [2.793, 1.172, 9.628]]}}, "run_times": ["melt and quench on the learned potential PET-MAD-S 1.6 (with VASP's single points, to correct its pressure), 6 runs (99 to 102 atoms): 3,767 to 12,728 s each on 4 vCPUs (AMD EPYC, Intel Xeon).", "r²SCAN+rVV10 relaxation in VASP, 6 runs (99 to 102 atoms): 471 to 1,698 s each on 16 vCPUs (AMD EPYC, Intel Xeon).", "r²SCAN response to a field in VASP, 4 runs (99 to 102 atoms): 890 to 2,166 s each on 16 vCPUs (AMD EPYC, Intel Xeon).", "r²SCAN+rVV10 force constants in VASP, 4 runs (99 to 102 atoms): 552 to 1,102 s each on 16 vCPUs (AMD EPYC).", "r²SCAN+rVV10 elastic constants in VASP, 6 runs (99 to 102 atoms): 890 to 1,618 s each on 16 vCPUs (AMD EPYC).", "HSE06 levels in VASP, 4 runs (99 to 102 atoms): 290 to 377 s each on 16 vCPUs (AMD EPYC).", "r²SCAN optical spectrum in VASP, 4 runs (99 to 102 atoms): 719 to 935 s each on 16 vCPUs (AMD EPYC)."]}